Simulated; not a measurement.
{"formula": "HfNb6Mo2", "space_group": "C2/m", "property": "Bader charges", "method": {"name": "r²SCAN, with Bader's analysis of the density", "program": "our DFT code", "known_error": "In our tests on over 100 crystals, our DFT code's and VASP's mean charges of an element differed by 0.01 e in the median, and by about 0.3 e at most, in perchlorates, where our DFT code's match a calculation with all the electrons."}, "notes": ["Sites are numbered by element in the order of the structure's list, and are given only where an element's atoms differ by 0.05 e or more.", "A Bader charge is not an oxidation state: in a salt it's usually smaller, and in an alloy it also counts how the atoms share the space.", "Our own script averages the atoms' charges, and gives any maximum of the density on a bond between two like atoms of a non-metal or metalloid to those atoms.", "Electrons between the atoms, as in an electride, count as an atom's unless the density has a maximum there.", "The values leave out spin–orbit coupling."], "structure": {"cell": {"a": 10.519, "b": 3.267, "c": 9.971, "beta": 110.57}, "sites": [["Hf", "2a", 0, 0, 0], ["Nb", "4i", 0.0072, 0, 0.3296], ["Nb", "4i", 0.324, 0, 0.1174], ["Nb", "4i", 0.3327, 0, 0.4386], ["Mo", "4i", 0.3285, 0, 0.7692]], "relaxed_in": "r²SCAN", "starting_structure": "a calculated one from the Alexandria database"}, "values": {"mean_charges_e": {"Hf": 0.95, "Nb": 0.13, "Mo": -0.86}, "charges_of_unlike_sites_e": {"Nb1": 0.12, "Nb2": 0.05, "Nb3": 0.21}, "mean_basin_volumes_Å3": {"Hf": 15.7, "Nb": 17.5, "Mo": 19.9}}, "ground_state": {"method": "r²SCAN", "program": "our DFT code", "energy_above_hull_meV_per_atom": 13, "magnetic_order": "none"}, "run_times": {"this_property": ["Our DFT code, r²SCAN single point with Bader charges (9 atoms, 576 k-points): 19 s on 16 vCPUs (AMD EPYC)."]}}